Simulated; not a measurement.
{"formula": "RbMnCl3", "space_group": "Pm-3m", "property": "band gap and magnetic moments under pressure", "method": {"name": "r²SCAN+U (U = 1.7 eV on Mn), from cells of slightly less and more volume with the shape and atoms relaxed, at 0 K", "program": "dft", "known_error": "In our tests of r²SCAN on nine mostly stiff crystals without moments, the gap's dE/d ln V was on average 1.0 eV from the measured one and its dE/dP 7 meV per GPa, though a soft crystal's error per GPa can be many times that, and those tests say nothing of a magnet's slopes."}, "notes": ["The remaining notes are on the crystal's structure and ground state.", "In our tests on five chlorides and bromides, the gap in r²SCAN with a U was up to 1.5 eV too narrow.", "r²SCAN+U can choose the wrong magnetic order, or give one to a crystal that really has none."], "caution": "Some of these results are doubtful; see the notes after them.", "values": {"gap_slope_with_pressure_meV_per_GPa": null, "gap_slope_with_log_volume_eV": null, "least_direct_gap_slope_with_log_volume_eV": null, "log_moment_slope_with_log_volume": 0.12, "hydrostatic_bulk_modulus_GPa": 35.1}, "structure": {"cell": {"a": 5.071}, "sites": [["Rb", "1a", 0, 0, 0], ["Mn", "1b", 0.5, 0.5, 0.5], ["Cl", "3c", 0, 0.5, 0.5]], "relaxed_in": "r²SCAN+U (U = 1.7 eV on Mn)", "starting_structure": "a calculated one from the Materials Cloud three-dimensional crystals database, as copied in the data set Massive Atomic Diversity"}, "ground_state": {"method": "r²SCAN+U", "program": "dft", "energy_above_hull_meV_per_atom": 0, "band_gap_eV": 4.68, "magnetic_order": "antiferromagnetic"}, "notes_on_the_results": {"notes": ["With 2% less and more volume (steps of 0.02 in ln V), and the shape and atoms relaxed, in the same magnetic order, the pressure changes by +0.73 and −0.67 GPa, which is a bulk modulus of 35.1 GPa.", "The r²SCAN+U gap changes by −6 meV when squeezed and by −56 meV when stretched. Those make no single slope. The squeezed side alone gives a dE/d ln V of 0.31 eV and the stretched side −2.80, and neither counts as a result.", "The least direct gap changes by −3 meV when squeezed and by −63 meV when stretched. Those make no single slope. The squeezed side alone gives a dE/d ln V of 0.15 eV and the stretched side −3.14, and neither counts as a result.", "The integral of the spin density's size, which is 0.96 μB per atom, changes by −0.24% when squeezed and by +0.23% when stretched, so d ln m/d ln V is 0.12."]}, "run_times": {"this_property": ["r²SCAN+U relaxation in a fixed cell, 3 runs (10 atoms, 6×6×6 k-mesh, spin-polarised, 1 step): 5 to 8 s each on 16 vCPUs (AMD EPYC), summing to 20 s.", "r²SCAN+U single point with band energies, 3 runs (10 atoms, 6×6×6 k-mesh, bands at 8 k-points, spin-polarised): 11 to 13 s each on 4 vCPUs (AMD EPYC), summing to 36 s.", "Together these used 7.7 vCPU-minutes."]}}